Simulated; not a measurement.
{"material": "amorphous Al₂SiO₅", "defect": "holes trapped by the film itself, singly and as a closed-shell pair", "method": "These results are calculated by density functional theory, in the hybrid HSE06 unless a key names another functional. The film is modelled by 6 periodic cells, with no surface, which were chosen from 8 for a low energy, a wide gap and few dangling bonds. First the learned potential PET-MAD-S 1.6 quenched them from the melt at about 70 K/ps, with springs to keep hot anions from pairing. r²SCAN then aged each by keeping whichever of over 100 local disturbances lowered it, and r²SCAN+rVV10 relaxed it to zero stress. Plain r²SCAN then relaxed its atoms once more. Each site is one cell, with the deepest trap that was found in it at each charge. A pair can lie elsewhere than a single carrier, or switch several bonds, so U needn't be one trap's. Our plane-wave PAW DFT code relaxed each charge at fixed volume and spin, first in r²SCAN (500 eV) from distorted starts and from the neighbouring charges' structures, and then in HSE06 (450 eV) from the best of those, at the k-point (¼, ¼, ¼), with Γ too for the band edges. Spin–orbit coupling and zero-point motion are left out. Charged cells have Kumagai and Oba's correction, and vertical levels that of Gake et al., both in our own code, with the film's dielectric constants from perturbation theory in r²SCAN, at Γ in one to three of its cells.", "known_error": "In our tests, mostly on vacancies, H and main-group guests in oxides and nitrides, a site's thermodynamic level in HSE06 moved by 0.05 eV in VASP at the same structures (root mean square), by 0.2 in a cell four times as large, and by 0.2 with 60% more starts, which moved a mean of six sites by 0.1. Most hardly moved, and a few by 1 eV or more. Those starts moved HSE06's vertical levels by 0.4 eV, and formation energies in both HSE06 and r²SCAN by 0.2, apart from two sites in Si₃N₄. Where we compared them, HSE06's gaps of such cells lay from about 1.5 eV under measured ones (SiO₂ and AlN) to about 1 over (Nb₂O₅), so whether a level near an edge is in a real film's gap isn't settled.", "check_against_measurements": "In HSE06, eleven vertical levels in amorphous oxides were 0.9 eV from measured absorption, photoemission and detrapping energies (root mean square), which misses our bar of 0.6, though an absorption also has the attraction that these leave out. The error in a change was 1.2 eV, against 2.1 for predicting none. HSE06's thermodynamic levels in two silicate glasses failed against redox potentials in melts: under 80% of pairs were in order, and changes were worse than predicting none. A melt compensates each charge and these cells don't, and the errors follow the defect's charge, by about 1 eV for each unit.", "warnings": ["Some of these results are doubtful; see the notes after them."], "definitions": "A level is the Fermi level at which two relaxed charges are equal in energy, whatever barrier lies between them. A vertical level keeps the atoms of its first charge, and has no attraction between electron and hole. Each method's edges are its own highest filled and lowest empty levels of the same cell with nothing added. They can be tail states, and they and the film's own traps can lie on the miscoordinated atoms that a fast quench leaves. U is the level at which a charge gains an electron less that at which it loses one. A carrier counts as spread if under about half of it lies in a sphere of 15 atoms' volume. So small a cell can't hold a shallow, hydrogen-like state. A state with no unpaired electron is spin-restricted. Each method has its own state of each charge, which is the lowest that it found, except that one with a spread carrier has to be 0.7 eV lower to count. Charges that weren't tried can be lower, as the film itself can trap further carriers. A bond is any contact within 0.45 Å of the covalent radii's sum that no third atom bridges at over 80°.", "charges_tried": ["+2", "+1", "0"], "sites": 6, "levels": [{"charges": "+2/+1", "above_valence_edge_in_hse06_ev": {"mean": 0.2, "standard_deviation": 0.51, "sites": 6}, "below_conduction_edge_in_hse06_ev": {"mean": 5.53, "standard_deviation": 0.51, "sites": 6}, "above_valence_edge_by_site_in_hse06_ev": [0.03, 0.99, 0.2, 0.26, -0.59, 0.33], "above_valence_edge_in_r2scan_ev": {"mean": -0.92, "standard_deviation": 0.54, "sites": 6}, "notes_on_hse06": ["At 1 of the 6 sites it lies below the valence edge, so charge +2 is at best metastable."]}, {"charges": "+1/0", "above_valence_edge_in_hse06_ev": {"mean": 0.53, "standard_deviation": 0.25, "sites": 6}, "below_conduction_edge_in_hse06_ev": {"mean": 5.2, "standard_deviation": 0.21, "sites": 6}, "above_valence_edge_by_site_in_hse06_ev": [0.44, 0.95, 0.62, 0.6, 0.34, 0.26], "above_valence_edge_in_r2scan_ev": {"mean": -0.17, "standard_deviation": 0.22, "sites": 6}}, {"charges": "+2/0", "above_valence_edge_in_hse06_ev": {"mean": 0.37, "standard_deviation": 0.36, "sites": 6}, "below_conduction_edge_in_hse06_ev": {"mean": 5.37, "standard_deviation": 0.35, "sites": 6}, "above_valence_edge_by_site_in_hse06_ev": [0.24, 0.97, 0.41, 0.43, -0.13, 0.29], "above_valence_edge_in_r2scan_ev": {"mean": -0.54, "standard_deviation": 0.37, "sites": 6}, "notes_on_hse06": ["At 1 of the 6 sites it lies below the valence edge, so charge +2 is at best metastable."]}], "vertical_levels": [{"from_charge": "+2", "to_charge": "+1", "above_valence_edge_in_hse06_ev": {"mean": 5.04, "standard_deviation": 0.47, "sites": 3}, "below_conduction_edge_in_hse06_ev": {"mean": 0.75, "standard_deviation": 0.37, "sites": 3}, "above_valence_edge_by_site_in_hse06_ev": [null, null, 5.43, 5.17, 4.51, null], "notes_on_hse06": ["At 3 of the 6 sites there is no value, as a carrier lay away from the defect, the orbital nearest the gap wasn't the defect's, the changed state wasn't found on it, or a calculation failed. The mean leaves such sites out."]}, {"from_charge": "+1", "to_charge": "0", "above_valence_edge_in_hse06_ev": {"mean": 2.57, "standard_deviation": 0.58, "sites": 6}, "below_conduction_edge_in_hse06_ev": {"mean": 3.17, "standard_deviation": 0.54, "sites": 6}, "above_valence_edge_by_site_in_hse06_ev": [2.73, 3.57, 2.6, 2.56, 2.0, 1.98]}], "u_by_charge_in_hse06_ev": {"+1": {"mean": 0.33, "standard_deviation": 0.36, "sites": 6}}, "states_in_hse06": [{"charge": "+2", "sites_by_where_its_carriers_lie": {"bound": 6}, "sites_where_it_is_the_lowest_of_the_charges_tried_somewhere_in_the_gap": 5, "sites_by_unpaired_electrons": {"0": 6}, "sites_with_a_new_bond_between_anions": {"O–O": 6}}, {"charge": "+1", "sites_by_where_its_carriers_lie": {"bound": 6}, "sites_where_it_is_the_lowest_of_the_charges_tried_somewhere_in_the_gap": 4, "sites_by_unpaired_electrons": {"1": 6}, "sites_by_element_with_most_spin": {"O": 6}}, {"charge": "0", "sites_where_it_is_the_lowest_of_the_charges_tried_somewhere_in_the_gap": 6, "sites_by_unpaired_electrons": {"0": 6}}], "film": {"cells": 6, "atoms_in_a_cell": {"Al": 28, "O": 70, "Si": 14}, "atoms_of_all_its_cells_by_number_of_bonds_in_r2scan": {"Al": {"4": 94, "5": 68, "6": 6}, "O": {"2": 172, "3": 244, "4": 4}, "Si": {"4": 80, "5": 4}}, "density_in_r2scan_rvv10_g_per_cm3": 2.79, "static_dielectric_constant_in_r2scan": 6.5, "electronic_dielectric_constant_in_r2scan": 2.54, "gap_in_hse06_ev": 5.74, "gap_in_r2scan_ev": 4.6}, "notes_on_the_results": {"warnings": ["HSE06 often shares a hole between two O in silica, as at five of our six sites of Al there, where spin resonance finds it on one."]}, "run_times": ["a batch of r²SCAN relaxations in our DFT code, 59 runs (112 atoms): 11 to 516 s each on 16 vCPUs (AMD EPYC).", "a batch of r²SCAN single points in our DFT code, 6 runs (112 atoms): 9 to 12 s each on 16 vCPUs (AMD EPYC).", "a batch of HSE06 relaxations in our DFT code, 36 runs (112 atoms): 55 to 3,482 s each on 16 vCPUs (AMD EPYC).", "a batch of HSE06 single points in our DFT code, 12 runs (112 atoms): 20 to 273 s each on 16 vCPUs (AMD EPYC)."]}